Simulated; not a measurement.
{"formula": "Mg3RhGa2", "space_group": "Immm", "property": "relaxed structure and formation energy", "method": {"name": "r²SCAN", "program": "dft", "known_error": "On alloys and other crystals with few anions or none in our tests, it missed measured formation enthalpies by 0.05 eV per atom and volumes by 1.5% on average. Its competing phases and elements may have used any of our builds. Put on one zero, their energies agreed within 0.13 meV per atom in nine of ten, but about one magnetic run in fifty ended in another state."}, "notes": ["The hull is built from a list of measured and predicted phases of these elements, in the same method. Most of those were relaxed by a learned potential and then loosely by DFT, which in a few left the potential's cell as it was.", "In our tests the cohesive energies of 22 transition metals missed by 0.4 eV per atom on average, and a compound carries its elements' errors in proportion.", "The states at the Fermi level are averaged over about 0.1 eV.", "A label such as Mg1 counts that element's sites, in the structure's order.", "The formation energy is relative to hcp Mg, fcc Rh and α-Ga.", "Our list of phases has no other structure of this formula, so none was compared."], "values": {"formation_energy_eV_per_atom": -0.357, "energy_above_hull_meV_per_atom": 53, "cohesive_energy_eV_per_atom": 3.07, "band_gap_eV": 0.0, "states_at_fermi_level_per_eV_per_atom": 0.44, "unenhanced_sommerfeld_coefficient_mJ_per_K2_per_mol_of_atoms": 1.03, "density_g_per_cm3": 4.89, "volume_Å3_per_atom": 17.85, "magnetic_order": "none", "dimensions_of_bonding": 3, "is_polar": false, "nearest_neighbours_Å": {"Rh–Ga": 2.52, "Mg–Rh": 2.73, "Mg–Ga": 2.79}, "neighbours": {"Mg1": "4 Rh at 2.73 Å, 4 Ga at 2.93 Å and 6 Mg (2 at 3.22 and 4 at 3.26 Å)", "Mg2": "5 Ga (1 at 2.79 and 4 at 2.87 Å) and 8 Mg (2 at 3.22, 2 at 3.26 and 4 at 3.32 Å)", "Rh": "4 Ga at 2.52 Å and 4 Mg at 2.73 Å", "Ga": "2 Rh at 2.52 Å (79° apart), 7 Mg (1 at 2.79, 4 at 2.87 and 2 at 2.93 Å) and 2 Ga at 3.22 Å"}, "shortest_distances_of_other_pairs_Å": {"Rh–Rh": 3.22}, "lowest_mixture_of_other_formulas": [{"formula": "Mg3RhGa", "space_group": "Cmcm", "share_of_atoms": 0.417, "formation_energy_eV_per_atom": -0.434, "structure_is_by_analogy": true}, {"formula": "MgRhGa2", "space_group": "P2_1/c", "share_of_atoms": 0.333, "formation_energy_eV_per_atom": -0.572, "structure_is_by_analogy": true}, {"formula": "Mg2Ga", "space_group": "P-62c", "share_of_atoms": 0.25, "formation_energy_eV_per_atom": -0.154, "structure_is_from": "the Materials Project"}], "energy_above_that_mixture_meV_per_atom": 53}, "structure": {"cell": {"a": 3.218, "b": 4.399, "c": 15.128}, "sites": [["Mg", "2a", 0, 0, 0], ["Mg", "4j", 0.5, 0, 0.1872], ["Rh", "2c", 0.5, 0.5, 0], ["Ga", "4j", 0.5, 0, 0.3716]], "relaxed_in": "r²SCAN", "before_relaxation": {"source": "a calculated one from the Alexandria database", "space_group": "Immm", "cell": {"a": 3.352, "b": 4.369, "c": 14.978}, "sites": [["Mg", "2a", 0, 0, 0], ["Mg", "4j", 0.5, 0, 0.1847], ["Rh", "2c", 0.5, 0.5, 0], ["Ga", "4j", 0.5, 0, 0.3711]]}}, "notes_on_the_results": {"notes": ["DFT reaches this structure both by itself and after a learned potential has taken the relaxation's first steps. No distortion of lower symmetry was looked for, except any that an order of spins or orbitals brings, so the crystal may be unstable against one.", "The relaxed crystal is itself among the listed phases, one from Alexandria.", "No lower state came from starting with parallel or opposed spins. The first, coarse run had moments, which died in the relaxation."]}, "run_times": {"relaxation_and_ground_state": ["The learned potential PET-MAD, first guess at the structure, which DFT may not use (6 atoms): 10 s on 4 vCPUs (Intel Xeon).", "r²SCAN single point, 9 runs: from 8 s (6 atoms, 336 k-points, light settings) to 19 s (12 atoms, 168 k-points, spin-polarised, light settings) on 4 vCPUs (AMD EPYC), summing to 1.7 min.", "r²SCAN single point, 3 runs (12 atoms, spin-polarised, light settings): from 8 s to 13 s (both of those: 240 k-points) on 16 vCPUs (AMD EPYC), summing to 31 s.", "r²SCAN relaxation, 3 runs (6 atoms): from 13 s (972 k-points, 6 steps) to 19 s (336 k-points, spin-polarised, 9 steps) on 16 vCPUs (AMD EPYC), summing to 49 s.", "r²SCAN relaxation, 3 runs (6 atoms): from 13 s (120 k-points, 8 steps) to 28 s (392 k-points, 10 steps) on 4 vCPUs (AMD EPYC), summing to 64 s.", "r²SCAN single point with band energies (6 atoms, 405 k-points, bands at 340 k-points): 6 s on 16 vCPUs (AMD EPYC).", "Together these used 35 vCPU-minutes."]}}